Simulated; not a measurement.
{"formula": "SrCu9Ge4", "space_group": "I4/mcm", "property": "optical response and colour of a metal", "method": {"name": "r²SCAN", "program": "dft", "known_error": "In our tests on 21 metals, its reflectance near 633 nm missed the measured one by 4 percentage points in the median, but by 19 to 28 in copper, TiN and AuAl₂, and in an earlier test by 38 in VN."}, "notes": ["The spectrum is that of independent particles, without local fields or spin–orbit coupling. The free electrons' damping isn't calculated, but taken as 0.1 eV. The transitions between bands are smeared by 0.1 eV, and their lifetimes, which would smooth peaks and dips, are left out.", "A reflectance is a flat surface's at normal incidence, and the colour is that of its mirror reflection in daylight. They and ε are means over polarisations. The film is free-standing and has that mean ε, and the sunlight is AM1.5G. The sphere is far smaller than the wavelength, and a value for a range is a mean over photon energy. The dip is the lowest clear local minimum from 390 to 750 nm, and its place is only rough.", "r²SCAN puts the filled d bands of Cu too high, so any transitions from them begin too low, in a true metal by some tenths of an eV.", "The lowest plasmon is taken as the first energy at which ε₁ rises through zero with an ε₂ under 2, or under 5 if that zero is sharp. The strongest peak of energy loss can lie far higher. Over 8 eV ε₁ often grazes zero, so the plasmon can be many eV wide, and another zero could have counted. Its energy hasn't been tested against measurement."], "values": {"unscreened_plasma_energy_of_free_electrons_eV": 3.4, "least_unscreened_plasma_energy_over_polarisations_eV": 3.2, "polarisation_of_plasmon_and_onset": "none, as they are those of the mean ε", "lowest_plasmon_eV": 15.55, "interband_onset_eV": null, "reflectance_percent": {"450 nm": 54, "550 nm": 66, "633 nm": 65, "650 nm": 64}, "permittivity_at_633_nm": {"ε1": -8.6, "ε2": 32}, "dip_in_reflectance": {"wavelength_nm": 700, "reflectance_percent": 62}, "interband_ε2": {"0.5 eV": 36, "0.75 eV": 44, "1 eV": 51, "1.25 eV": 48, "1.5 eV": 37, "2 eV": 30, "3 eV": 12, "5 eV": 7.1}, "plasmonic_quality_−ε1/ε2_at_633_nm": 0.27, "colour_CIELAB": {"L*": 84, "a*": -3, "b*": 8, "C*": 9}, "sunlight_absorbed_by_an_opaque_piece_percent": 37, "daylight_through_a_10_nm_film_percent": 19, "width_of_hyperbolic_range_eV": 0.0, "absorption_of_a_small_sphere_in_water_um2_per_um3": {"400 to 700 nm": 16, "700 to 1350 nm": 3.5}, "mean_interband_ε2_from_800_to_2500_nm": 44}, "structure": {"cell": {"a": 8.225, "c": 11.858}, "sites": [["Sr", "4a", 0, 0, 0.25], ["Cu", "4d", 0, 0.5, 0], ["Cu", "16k", 0.0622, 0.2033, 0], ["Cu", "16l", 0.1174, 0.6174, 0.3216], ["Ge", "16l", 0.1788, 0.6788, 0.1211]], "relaxed_in": "r²SCAN", "starting_structure": "a measured one from the Crystallography Open Database"}, "ground_state": {"method": "r²SCAN", "program": "dft", "energy_above_hull_meV_per_atom": 0, "magnetic_order": "none"}, "notes_on_the_results": {"notes": ["The free electrons' plasma energy is 3.40 eV (3.5 across c and 3.2 along c). The mean ε₁ first rises through zero at 0.46 eV, but with an ε₂ of 46 that is too damped to count as a plasmon. The lowest zero that is sharp, or has little loss, is the plasmon at 15.55 eV.", "Up to 8 eV, the mean ε₂ of the transitions between bands has a local peak of 54 at 1.1 eV. It is already over 1 at 0.3 eV, the lowest energy that is looked at, so no onset is given. A clear window, in which it stays under 1 just above the plasmon, is looked for only where the plasmon lies under 5 eV.", "At 633 nm, depending on the polarisation, it reflects 63% across c and 71% along c, a contrast of 8 points.", "The absorption of a small sphere of it in water has no strong, clear peak between 0.5 and 5 eV, but rises to 71 μm² per μm³ by 5 eV. The sphere's plasmon needs ε₁ near −3.5 and a small ε₂.", "From 1.20 eV to 1.58 eV, ε₁ is negative for one polarisation and positive for another. But to count as hyperbolic it has to be larger in size than ε₂ in both, and no such range is 0.05 eV wide. Within that stretch it comes nearest at 1.39 eV, where ε is −6.3 + 38i across c and 8.4 + 49i along c."]}, "run_times": {"this_property": ["r²SCAN single point with independent-particle optics (28 atoms, 144 k-points, 133 empty bands, k·p interpolation between the k-points): 67 min on 16 vCPUs (AMD EPYC)."]}}